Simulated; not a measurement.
{"formula": "Ba2InSbTe5", "space_group": "Cmc2_1", "property": "electric field gradients and quadrupole couplings", "method": {"name": "r²SCAN+rVV10", "program": "dft", "known_error": "In our tests on 74 crystals, 83 quadrupole couplings of various elements lay typically 10% from the measured ones, and within 25% four times in five, though small ones can be far off."}, "notes": ["The gradients are for atoms at rest. Vzz is the tensor's principal value of largest size. A coupling is the size of eQVzz/h, for the isotope's tabulated quadrupole moment Q (Stone, IAEA, INDC(NDS)-0833, 2021). A site's number counts its element's sites in the structure's order.", "Spin–orbit coupling is left out, which can move the gradients at and beside In, Sb and Te. In our tests it moved some heavy elements' by next to nothing, and Bi's in Bi₂Se₃ by over half.", "The remaining notes are on the crystal's structure and ground state.", "Without spin–orbit coupling, a narrow gap in r²SCAN+rVV10 of a compound of Sb, Te, Hg or Tl can be too wide as well as too narrow."], "caution": "Some of these results are doubtful; see the notes after them.", "values": {"sites": {"Ba1": {"Vzz_1e21_V_per_m2": -5.58, "asymmetry": 0.55, "isotope": "137Ba", "quadrupole_coupling_size_MHz": 31.9, "highest_NQR_line_MHz": 16.7}, "Ba2": {"Vzz_1e21_V_per_m2": 3.34, "asymmetry": 0.87, "isotope": "137Ba", "quadrupole_coupling_size_MHz": 19.0, "highest_NQR_line_MHz": 10.7}, "In": {"Vzz_1e21_V_per_m2": 5.27, "asymmetry": 0.79, "isotope": "115In", "quadrupole_coupling_size_MHz": 98.4, "highest_NQR_line_MHz": 15.5}, "Sb": {"Vzz_1e21_V_per_m2": -9.72, "asymmetry": 0.15, "Vzz_axis": "towards a neighbouring Te", "isotope": "121Sb", "quadrupole_coupling_size_MHz": 128, "highest_NQR_line_MHz": 38.1}, "Te1": {"Vzz_1e21_V_per_m2": -31.0, "asymmetry": 0.8}, "Te2": {"Vzz_1e21_V_per_m2": -36.5, "asymmetry": 0.42}, "Te3": {"Vzz_1e21_V_per_m2": 11.9, "asymmetry": 0.41}, "Te4": {"Vzz_1e21_V_per_m2": 45.9, "asymmetry": 0.17}, "Te5": {"Vzz_1e21_V_per_m2": 35.2, "asymmetry": 0.07}}}, "structure": {"cell": {"a": 4.576, "b": 20.415, "c": 13.982}, "sites": [["Ba", "4a", 0, 0.1132, 0], ["Ba", "4a", 0, 0.1286, 0.3772], ["In", "4a", 0, 0.4356, 0.243], ["Sb", "4a", 0, 0.216, 0.6657], ["Te", "4a", 0, 0.0475, 0.6273], ["Te", "4a", 0, 0.2826, 0.0229], ["Te", "4a", 0, 0.3068, 0.3228], ["Te", "4a", 0, 0.355, 0.6866], ["Te", "4a", 0, 0.4966, 0.9138]], "relaxed_in": "r²SCAN+rVV10", "starting_structure": "a calculated one from the Alexandria database"}, "ground_state": {"method": "r²SCAN+rVV10", "program": "dft", "energy_above_hull_meV_per_atom": 0, "magnetic_order": "none"}, "notes_on_the_results": {"notes": ["Among the atoms of Sb, Vzz lies along 2 different directions.", "By Löwdin's projections, Sb's p orbital along the axis of Vzz holds 0.90 electrons, and the two across it 0.86 each on average. These counts move charge from anions to cations, so they compare only between sites with like neighbours, and to about 0.03 electron. In our tests an imbalance of under 0.2 electron followed the gradient poorly.", "Where the asymmetry is near 1, Vzz's sign and axis say little."]}, "run_times": {"this_property": ["r²SCAN+rVV10 single point with electric field gradients (18 atoms, 81 k-points): 31 s on 16 vCPUs (AMD EPYC).", "r²SCAN+rVV10 single point (18 atoms, 81 k-points): 44 s on 16 vCPUs (AMD EPYC).", "Together these used 20 vCPU-minutes."]}}